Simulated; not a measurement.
{"formula": "NpGa3", "space_group": "Pm-3m", "property": "optical response and colour of a metal", "method": {"name": "r²SCAN", "program": "dft", "known_error": "In our tests on 21 metals, its reflectance near 633 nm missed the measured one by 4 percentage points in the median, but by 19 to 28 in copper, TiN and AuAl₂, and in an earlier test by 38 in VN."}, "notes": ["The spectrum is that of independent particles, without local fields or spin–orbit coupling. The free electrons' damping isn't calculated, but taken as 0.1 eV. The transitions between bands are smeared by 0.1 eV, and their lifetimes, which would smooth peaks and dips, are left out.", "A reflectance is a flat surface's at normal incidence, and the colour is that of its mirror reflection in daylight. They and ε are means over polarisations. The film is free-standing and has that mean ε, and the sunlight is AM1.5G. The sphere is far smaller than the wavelength, and a value for a range is a mean over photon energy.", "The lowest plasmon is taken as the first energy at which ε₁ rises through zero with an ε₂ under 2, or under 5 if that zero is sharp. The strongest peak of energy loss can lie far higher. Over 8 eV ε₁ often grazes zero, so the plasmon can be many eV wide, and another zero could have counted. Its energy hasn't been tested against measurement.", "The remaining notes are on the crystal's structure and ground state.", "A real form can lie above another if it is made at high pressure or temperature. DFT can also misrank two forms, as r²SCAN puts rutile above anatase, and hcp Co above bcc.", "A partly filled 5f shell has several states in r²SCAN, and a calculation can end in one that is up to 0.1 eV per atom above the lowest, with another gap and another ranking of the magnetic orders. In our tests, r²SCAN's volumes for metals with moments on uranium, plutonium or americium ran from 6% too small to 15% too large.", "The ground state's moments on neptunium are the spins alone, without the orbital moments that spin–orbit coupling brings. The real moments on neptunium, and their order, may be quite different, and in many such metals they vanish.", "DFT can miss strong correlation in the 5f bands of neptunium, so the real states at the Fermi level may be quite different.", "r²SCAN can give a metal moments that are too large, or that the real one lacks, and can choose the wrong order."], "caution": "Some of these results are doubtful; see the notes after them.", "values": {"lowest_plasmon_eV": 14.48, "interband_onset_eV": null, "reflectance_percent": {"450 nm": 63, "550 nm": 67, "633 nm": 66, "650 nm": 65}, "permittivity_at_633_nm": {"ε1": -5.4, "ε2": 38}, "interband_ε2": {"0.5 eV": 82, "0.75 eV": 51, "1 eV": 35, "1.25 eV": 35, "1.5 eV": 31, "2 eV": 36, "3 eV": 14, "5 eV": 9.7}, "plasmonic_quality_−ε1/ε2_at_633_nm": 0.14, "colour_CIELAB": {"L*": 85, "a*": -2, "b*": 3, "C*": 4}, "sunlight_absorbed_by_an_opaque_piece_percent": 36, "daylight_through_a_10_nm_film_percent": 13, "width_of_hyperbolic_range_eV": null, "absorption_of_a_small_sphere_in_water_um2_per_um3": {"400 to 700 nm": 12, "700 to 1350 nm": 3.9}, "mean_interband_ε2_from_800_to_2500_nm": 42}, "structure": {"cell": {"a": 4.262}, "sites": [["Np", "1a", 0, 0, 0], ["Ga", "3c", 0, 0.5, 0.5]], "relaxed_in": "r²SCAN", "starting_structure": "a measured one from the Crystallography Open Database"}, "ground_state": {"method": "r²SCAN", "program": "dft", "energy_above_hull_meV_per_atom": 57, "magnetic_order": "antiferromagnetic"}, "notes_on_the_results": {"notes": ["The mean ε₁ first rises through zero at 1.10 eV, but with an ε₂ of 34 that is too damped to count as a plasmon. The lowest zero that is sharp, or has little loss, is the plasmon at 14.48 eV.", "Up to 8 eV, the mean ε₂ of the transitions between bands has a local peak of 10 at 5.5 eV. It is already over 1 at 0.3 eV, the lowest energy that is looked at, so no onset is given. A clear window, in which it stays under 1 just above the plasmon, is looked for only where the plasmon lies under 5 eV.", "The absorption of a small sphere of it in water has no strong, clear peak between 0.5 and 5 eV, but rises to 51 μm² per μm³ by 5 eV. The sphere's plasmon needs ε₁ near −3.5 and a small ε₂.", "From 1.08 eV to 1.70 eV, ε₁ is negative for one polarisation and positive for another, and that is the widest of several such stretches. But to count as hyperbolic it has to be larger in size than ε₂ in both, and no such range is 0.05 eV wide. Within that stretch it comes nearest at 1.36 eV, where ε is −5.8 + 38i along a and 5.5 + 31i along b.", "These are the figures of the magnetic order that is given, and can change much with that order. The plasma energy and colour can be far off if the moments are false. Correlation, which makes the electrons of a narrow f band heavier, is left out, so the real plasma energies are probably lower. Its magnetic order, with its orbitals, has less symmetry than the structure, and so adds to any difference between polarisations. Domains, or warmth, would average that part out. r²SCAN misplaces the f levels of Np, so the transitions from or to them are unreliable.", "The order of its spins splits polarisations that the structure makes alike, so its contrast between polarisations and any hyperbolic range may owe something to that order, and aren't given as values.", "The remaining notes are on the crystal's structure and ground state.", "The crystal lies 57 meV per atom above another structure of this formula, one built by analogy in space group P6_3/mmc."]}, "run_times": {"this_property": ["r²SCAN single point with independent-particle optics (8 atoms, 512 k-points, 70 empty bands, spin-polarised): 78 min on 4 vCPUs (AMD EPYC)."]}}